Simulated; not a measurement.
{"material": "amorphous SiO₂/largely crystalline HfO₂ with an oxide layer of 50% La and 50% W, at 10.9×10¹⁴ cations/cm²", "family": "thinner and thicker dipole layers between amorphous silica and largely crystalline hafnia", "design": {"dopant": "W", "codopant": "La", "share": 50, "cations": 12}, "added_cations_1e14_per_cm2": {"La": 5.44, "W": 5.44}, "method": "Learned potentials made this structure. NEP89 quenched the two films, and PET-MAD relaxed them, and then, with every mass set to 25 u, melted the middle of the stack at 5000 K, held it at 3200 K for 4.5 ps, cooled it to 1400 K in 9 ps and then to 100 K, and relaxed it. r²SCAN at 500 eV (PAW, Γ point, dipole correction) then relaxed it for up to 12 steps, towards 0.12 eV/Å. Atoms tagged 0 stayed where the potentials put them, and those tagged 2 moved as one body. The undoped stacks' and crystalline oxides' values were calculated beforehand in the DFT code, with the same PAW files. A threshold shift is the vacuum step of a blank, which is the same stack with a layer of HfO₂, less this stack's. The blank's layer has as many cations as this one. What HSE06 adds to the blank is taken from a blank with eight. No cell was tested for whether bonds still join the silica to the hafnia.", "check_against_measurements": "At this dose the method failed its check. With La, Al and Y, mean shifts from the blank were 0.37 V off, where predicting no shift gives 0.29, though the three came out in the measured order. From the stack with no layer, which wasn't the check's zero, they were 0.20 V off. The measured values were interpolated or scaled from other doses, and the other elements and quantities are unchecked at this one. Measured with La alone, in other stacks: −55 mV for each 10¹⁴/cm² (Suarez-Segovia et al., IEEE Electron Device Letters), and −0.35 V from a cap of unknown dose (Sato et al., VLSI Symposium 2008). No measured shift was compared for W.", "limits": "There is no silicon channel, gate metal or fixed charge, and the layer was put at the interface by hand. The potentials have no explicit long-range electrostatics. PET-MAD's energies favour large dipoles more than r²SCAN's do, so it probably exaggerates differences between layers. The slab's free faces can set its gap. The melt's height is fixed by an assumed volume for each oxide, which the added thickness mostly repeats.", "note": "This is one small glass. Its step scatters from glass to glass by 0.6 to 1.2 V, depending on the layer, so only the mean of many is a prediction. A state's shares are as the DFT code divides it among the atoms, and another division would give other shares.", "zero_of_the_shifts": "The blank only adds HfO₂ to HfO₂, which should shift nothing, yet its vacuum step lies 0.41 ± 0.05 V from that of the stack with no layer, for an unknown cause. So the zero of these shifts is unsure by about that much, and those from the blank were mostly more negative than the measured ones.", "threshold_shift_of_all_cells_V": {"mean": -0.725, "standard_error": 0.071, "cells": 125, "mean_from_the_stack_with_no_layer": -0.318}, "r2SCAN": {"vacuum_step_hafnia_less_silica_eV": -0.915, "slab_gap_eV": 3.052, "highest_filled_state_shares": {"Si": 0.0, "O": 0.95, "Hf": 0.05, "La": 0.0, "W": 0.0}, "lowest_empty_state_shares": {"Si": 0.0, "O": 0.37, "Hf": 0.03, "La": 0.03, "W": 0.56}, "threshold_shift_V": -0.513, "largest_force_left_eV_per_angstrom": 0.102, "dopants": {"La": {"effective_coordination_number": 5.69, "oxygen_bond_angstrom": 2.454, "share_of_its_oxygens_on_Si": 0.3, "share_of_its_oxygens_on_Hf": 0.42}, "W": {"effective_coordination_number": 4.44, "oxygen_bond_angstrom": 1.828, "share_of_its_oxygens_on_Si": 0.18, "share_of_its_oxygens_on_Hf": 0.39}}, "Si_O_Si_bridges": 41, "oxygens_on_one_Si": 14, "O_O_bonds": 0}, "structure_from_the_learned_potentials": {"cell_angstrom": [10.5, 10.5, 32.0], "elements": "Si Si O O O Si O Si Si O O Si O O Si O O O O O O Si O O Si Si Si Si O O O Si O O O O Si O Si O O O O O Si O O O Si O O Si O Si O O Si O O O Si O Si O O O O O Si O Si O O O O Hf O Hf O Hf O O Hf O Hf Hf O O Hf O O O Hf O Hf O Hf O O O Hf O Hf O Hf Hf O Hf O O O O O O O O O O O O Hf O O O O Hf Hf O O Hf O O O Hf Hf Hf O Hf O O Hf O O O O O La O O La O O O O O O O O La O W W O O W La O W O O W O O O O O La La O W O O O", "tags": "011011000100011110110110101111011001110111111100100100111010000011000100212111112222122221121212211111221112212111212121221212121222212221112211111111111111111111111111111111111111111", "positions_angstrom": [[5.265, 9.789, 6.261], [7.512, 5.79, 9.295], [2.76, 6.537, 13.506], [4.364, 3.748, 6.666], [8.55, 5.325, 10.444], [4.077, 5.728, 13.135], [2.082, 4.79, 7.316], [4.171, 7.804, 8.274], [0.012, 1.104, 6.988], [5.884, 10.087, 13.639], [4.382, 6.175, 7.993], [0.307, 8.926, 5.996], [2.952, 1.602, 7.471], [2.891, 9.878, 12.536], [9.057, 9.484, 11.064], [8.076, 1.854, 12.343], [10.443, 9.196, 15.097], [5.263, 8.869, 7.638], [9.918, 3.166, 11.015], [7.523, 9.604, 11.637], [6.665, 4.502, 8.786], [5.972, 9.637, 12.089], [1.813, 2.932, 9.199], [0.81, 10.486, 6.099], [7.497, 2.383, 13.751], [8.231, 9.89, 6.233], [9.506, 7.271, 18.666], [5.144, 7.151, 10.829], [3.914, 4.108, 13.139], [9.445, 0.507, 10.629], [0.596, 0.721, 8.486], [5.302, 5.96, 15.687], [2.147, 3.026, 15.788], [3.448, 6.298, 5.625], [4.139, 8.991, 5.335], [5.506, 8.104, 12.055], [3.513, 0.359, 11.434], [8.116, 6.89, 14.737], [2.056, 1.378, 8.804], [4.416, 5.918, 11.53], [9.269, 8.42, 9.828], [7.923, 1.347, 14.865], [6.45, 6.831, 9.95], [5.859, 2.478, 13.574], [10.069, 4.682, 10.375], [5.079, 0.007, 11.063], [1.498, 8.148, 5.205], [10.365, 4.466, 8.792], [8.823, 1.978, 10.922], [6.758, 9.815, 5.574], [2.825, 8.132, 7.416], [6.318, 3.13, 9.6], [8.307, 6.558, 8.085], [2.994, 7.885, 5.808], [4.062, 7.939, 9.873], [2.734, 0.564, 10.026], [4.802, 2.982, 12.421], [8.932, 0.849, 6.624], [2.304, 9.077, 19.574], [9.318, 9.075, 5.307], [3.603, 5.219, 6.886], [0.397, 2.699, 6.877], [4.455, 2.186, 7.272], [5.073, 0.924, 6.435], [5.588, 3.344, 11.054], [0.622, 5.678, 11.024], [5.297, 2.321, 8.671], [10.45, 8.149, 7.414], [1.056, 3.74, 7.986], [7.693, 2.307, 9.804], [9.045, 8.014, 8.244], [8.076, 9.159, 7.666], [2.107, 5.622, 26.735], [7.457, 9.445, 16.758], [9.102, 5.622, 26.732], [8.974, 8.438, 21.289], [5.617, 6.929, 22.778], [4.017, 5.646, 22.624], [8.067, 3.951, 13.894], [7.361, 0.521, 22.654], [9.096, 2.812, 26.791], [2.101, 0.371, 26.741], [0.354, 1.663, 26.369], [0.358, 0.41, 24.786], [9.194, 3.088, 21.515], [9.109, 9.501, 25.272], [9.107, 0.373, 26.743], [0.353, 3.136, 24.983], [3.855, 6.911, 26.368], [3.645, 1.769, 21.117], [9.976, 10.195, 20.857], [5.604, 8.061, 26.795], [7.396, 5.804, 22.608], [5.6, 0.371, 26.728], [9.293, 3.824, 18.023], [7.362, 0.404, 24.785], [2.105, 4.249, 25.264], [9.106, 4.452, 23.171], [10.082, 2.124, 16.823], [4.428, 9.92, 20.856], [5.731, 3.104, 21.347], [5.583, 9.621, 23.099], [9.1, 4.247, 25.266], [7.34, 5.658, 24.785], [0.289, 5.742, 22.696], [3.984, 0.385, 22.619], [2.129, 6.176, 19.187], [5.598, 4.251, 25.268], [2.107, 2.814, 26.792], [9.152, 6.961, 22.717], [2.105, 8.064, 26.793], [7.274, 9.657, 21.101], [0.082, 4.664, 21.056], [5.62, 1.7, 22.811], [7.359, 8.382, 24.983], [5.488, 8.028, 19.055], [5.6, 5.619, 26.746], [9.033, 9.611, 23.13], [3.842, 0.402, 24.78], [2.153, 4.795, 23.041], [5.605, 9.493, 25.264], [5.597, 2.812, 26.792], [1.302, 7.408, 22.06], [3.856, 8.378, 24.975], [0.688, 2.173, 21.724], [3.85, 1.662, 26.361], [4.171, 0.763, 19.378], [3.852, 3.126, 24.967], [5.627, 4.41, 23.126], [7.354, 6.911, 26.369], [0.358, 8.382, 24.973], [0.359, 5.659, 24.78], [7.347, 3.132, 24.973], [0.221, 0.458, 22.573], [0.357, 6.915, 26.363], [2.106, 9.5, 25.266], [3.859, 5.655, 24.784], [5.672, 8.266, 21.199], [4.168, 4.437, 21.048], [7.457, 1.791, 21.009], [7.35, 1.665, 26.364], [9.11, 8.061, 26.795], [7.352, 7.115, 21.034], [7.395, 4.306, 21.222], [5.871, 10.492, 18.55], [3.758, 5.837, 16.013], [8.349, 0.436, 19.037], [6.08, 4.588, 16.184], [8.473, 8.441, 19.065], [1.81, 5.762, 16.788], [9.037, 1.674, 22.979], [5.365, 2.427, 19.324], [9.861, 8.958, 12.349], [4.191, 4.256, 18.045], [3.696, 7.23, 21.182], [3.712, 1.773, 12.283], [9.517, 2.598, 19.543], [10.417, 5.878, 13.668], [8.201, 9.589, 14.451], [5.393, 6.07, 14.059], [5.54, 3.295, 17.496], [0.775, 9.224, 16.664], [7.418, 3.11, 17.84], [4.54, 9.533, 16.507], [5.885, 8.849, 17.468], [2.037, 3.534, 20.324], [5.955, 7.225, 16.472], [1.37, 2.1, 17.034], [10.482, 7.472, 20.002], [2.23, 8.212, 16.676], [2.02, 7.546, 20.337], [2.472, 1.616, 18.519], [0.005, 10.175, 17.966], [1.807, 0.404, 16.174], [2.11, 10.156, 23.0], [1.012, 3.774, 18.062], [3.957, 0.468, 14.721], [1.248, 7.495, 12.177], [9.726, 4.849, 16.117], [9.012, 5.398, 14.572], [4.874, 1.952, 16.562], [10.358, 7.564, 17.296], [9.061, 5.719, 18.59]]}, "structure_after_r2SCAN": {"cell_angstrom": [10.5, 10.5, 32.0], "elements": "Si Si O O O Si O Si Si O O Si O O Si O O O O O O Si O O Si Si Si Si O O O Si O O O O Si O Si O O O O O Si O O O Si O O Si O Si O O Si O O O Si O Si O O O O O Si O Si O O O O Hf O Hf O Hf O O Hf O Hf Hf O O Hf O O O Hf O Hf O Hf O O O Hf O Hf O Hf Hf O Hf O O O O O O O O O O O O Hf O O O O Hf Hf O O Hf O O O Hf Hf Hf O Hf O O Hf O O O O O La O O La O O O O O O O O La O W W O O W La O W O O W O O O O O La La O W O O O", "tags": "011011000100011110110110101111011001110111111100100100111010000011000100212111112222122221121212211111221112212111212121221212121222212221112211111111111111111111111111111111111111111", "positions_angstrom": [[5.265, 9.789, 6.261], [7.516, 5.788, 9.289], [2.871, 6.55, 13.429], [4.364, 3.748, 6.666], [8.551, 5.335, 10.446], [4.155, 5.687, 13.066], [2.082, 4.79, 7.316], [4.171, 7.804, 8.274], [0.012, 1.104, 6.988], [5.972, 10.047, 13.584], [4.382, 6.175, 7.993], [0.307, 8.926, 5.996], [2.952, 1.602, 7.471], [2.907, 9.815, 12.484], [9.091, 9.508, 11.02], [8.091, 1.813, 12.31], [10.57, 8.945, 15.032], [5.263, 8.869, 7.638], [9.927, 3.192, 11.026], [7.545, 9.588, 11.526], [6.665, 4.502, 8.786], [6.019, 9.604, 12.035], [1.813, 2.931, 9.195], [0.81, 10.486, 6.099], [7.536, 2.331, 13.731], [8.231, 9.89, 6.233], [9.691, 7.058, 18.616], [5.161, 7.14, 10.799], [3.936, 4.075, 13.09], [9.487, 0.529, 10.589], [0.596, 0.721, 8.486], [5.428, 5.856, 15.575], [2.281, 2.847, 15.719], [3.448, 6.298, 5.625], [4.139, 8.991, 5.335], [5.539, 8.074, 12.032], [3.537, 0.32, 11.413], [8.276, 6.793, 14.752], [2.056, 1.378, 8.804], [4.484, 5.863, 11.457], [9.315, 8.426, 9.809], [7.975, 1.282, 14.83], [6.462, 6.857, 9.901], [5.899, 2.448, 13.567], [10.076, 4.702, 10.372], [5.095, -0.038, 11.025], [1.498, 8.148, 5.205], [10.365, 4.466, 8.792], [8.848, 1.988, 10.902], [6.758, 9.815, 5.574], [2.825, 8.132, 7.416], [6.338, 3.119, 9.592], [8.307, 6.558, 8.085], [2.994, 7.885, 5.808], [4.059, 7.937, 9.87], [2.747, 0.565, 10.016], [4.838, 2.935, 12.417], [8.932, 0.849, 6.624], [2.434, 8.89, 19.561], [9.318, 9.075, 5.307], [3.603, 5.219, 6.886], [0.397, 2.699, 6.877], [4.455, 2.186, 7.272], [5.073, 0.924, 6.435], [5.626, 3.302, 11.052], [0.634, 5.719, 10.972], [5.297, 2.321, 8.671], [10.45, 8.149, 7.414], [1.056, 3.74, 7.986], [7.727, 2.316, 9.771], [9.045, 8.014, 8.244], [8.076, 9.159, 7.666], [2.25, 5.336, 26.651], [7.628, 9.309, 16.714], [9.246, 5.336, 26.648], [9.114, 8.193, 21.232], [5.771, 6.674, 22.711], [4.164, 5.412, 22.548], [8.139, 3.874, 13.901], [7.495, 0.279, 22.578], [9.239, 2.527, 26.707], [2.245, 0.086, 26.657], [0.497, 1.378, 26.285], [0.501, 0.124, 24.702], [9.328, 2.838, 21.433], [9.252, 9.215, 25.188], [9.251, 0.087, 26.659], [0.496, 2.85, 24.899], [3.998, 6.626, 26.284], [3.803, 1.557, 21.046], [10.134, 9.947, 20.786], [5.747, 7.776, 26.711], [7.542, 5.56, 22.532], [5.743, 0.086, 26.644], [9.42, 3.633, 17.941], [7.506, 0.119, 24.701], [2.249, 3.964, 25.18], [9.25, 4.186, 23.089], [10.212, 1.961, 16.736], [4.606, 9.722, 20.764], [5.872, 2.874, 21.273], [5.719, 9.361, 23.011], [9.243, 3.961, 25.182], [7.484, 5.372, 24.701], [0.435, 5.476, 22.621], [4.133, 0.147, 22.532], [2.31, 5.974, 19.169], [5.741, 3.966, 25.184], [2.25, 2.528, 26.708], [9.307, 6.697, 22.636], [2.248, 7.778, 26.709], [7.429, 9.424, 21.03], [0.213, 4.42, 20.975], [5.763, 1.454, 22.741], [7.502, 8.096, 24.899], [5.651, 7.859, 18.972], [5.743, 5.334, 26.662], [9.182, 9.351, 23.05], [3.986, 0.117, 24.696], [2.302, 4.516, 22.936], [5.749, 9.207, 25.18], [5.74, 2.526, 26.708], [1.481, 7.14, 22.039], [3.999, 8.092, 24.891], [0.811, 1.925, 21.635], [3.993, 1.377, 26.277], [4.329, 0.572, 19.3], [3.995, 2.84, 24.883], [5.761, 4.153, 23.044], [7.497, 6.625, 26.285], [0.501, 8.096, 24.889], [0.502, 5.373, 24.696], [7.49, 2.846, 24.889], [0.365, 0.214, 22.496], [0.501, 6.63, 26.279], [2.25, 9.214, 25.182], [4.002, 5.369, 24.7], [5.818, 8.04, 21.133], [4.325, 4.243, 20.962], [7.584, 1.561, 20.942], [7.493, 1.38, 26.28], [9.253, 7.776, 26.711], [7.492, 6.885, 20.97], [7.532, 4.078, 21.142], [6.05, 10.332, 18.499], [3.88, 5.751, 15.866], [8.53, 0.189, 18.979], [6.163, 4.476, 16.089], [8.638, 8.209, 19.002], [2.008, 5.546, 16.799], [9.176, 1.419, 22.901], [5.461, 2.289, 19.222], [9.878, 9.011, 12.329], [4.248, 4.131, 17.92], [3.854, 7.043, 21.138], [3.76, 1.714, 12.282], [9.612, 2.384, 19.444], [10.496, 5.734, 13.572], [8.319, 9.544, 14.409], [5.517, 5.984, 13.945], [5.63, 3.186, 17.41], [0.931, 9.028, 16.591], [7.504, 3.084, 17.773], [4.695, 9.43, 16.47], [6.044, 8.705, 17.403], [2.193, 3.301, 20.288], [6.087, 7.117, 16.361], [1.502, 1.923, 16.967], [10.646, 7.244, 19.972], [2.406, 8.057, 16.61], [2.172, 7.344, 20.308], [2.635, 1.397, 18.423], [0.156, 9.989, 17.885], [1.917, 0.222, 16.083], [2.257, 9.917, 22.904], [1.165, 3.549, 18.031], [4.042, 0.36, 14.701], [1.256, 7.493, 12.223], [9.913, 4.715, 16.07], [9.139, 5.29, 14.558], [5.007, 1.833, 16.46], [10.569, 7.358, 17.271], [9.237, 5.516, 18.537]]}, "run_times": ["melt and quench of 2 cells with the learned potential PET-MAD, 64 runs (183 atoms): 2,870 to 6,989 s each on 4 vCPUs (AMD EPYC, Intel Xeon).", "r²SCAN relaxation, 127 runs (183 atoms): 169 to 1,057 s each on 16 vCPUs (AMD EPYC, Intel Xeon).", "HSE06 single point, 3 runs (183 atoms): 567 to 1,254 s each on 16 vCPUs (AMD EPYC, Intel Xeon)."]}